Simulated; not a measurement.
{"formula": "MgZr2Au2", "space_group": "P4/mbm", "property": "optical response and colour of a metal", "method": {"name": "r²SCAN", "program": "dft", "known_error": "In our tests on 21 metals, its reflectance near 633 nm missed the measured one by 4 percentage points in the median, but by 19 to 28 in copper, TiN and AuAl₂, and in an earlier test by 38 in VN."}, "notes": ["The spectrum is that of independent particles, without local fields or spin–orbit coupling. The free electrons' damping isn't calculated, but taken as 0.1 eV. The transitions between bands are smeared by 0.1 eV, and their lifetimes, which would smooth peaks and dips, are left out.", "A reflectance is a flat surface's at normal incidence, and the colour is that of its mirror reflection in daylight. They and ε are means over polarisations. The film is free-standing and has that mean ε, and the sunlight is AM1.5G. The sphere is far smaller than the wavelength, and a value for a range is a mean over photon energy. The dip is the lowest clear local minimum from 390 to 750 nm, and its place is only rough.", "r²SCAN puts the filled d bands of Au too high, so any transitions from them begin too low, in a true metal by some tenths of an eV.", "The lowest plasmon is taken as the first energy at which ε₁ rises through zero with an ε₂ under 2, or under 5 if that zero is sharp. The strongest peak of energy loss can lie far higher. Over 8 eV ε₁ often grazes zero, so the plasmon can be many eV wide, and another zero could have counted. Its energy hasn't been tested against measurement."], "structure": {"cell": {"a": 7.565, "c": 3.589}, "sites": [["Mg", "2a", 0, 0, 0], ["Zr", "4h", 0.1699, 0.6699, 0.5], ["Au", "4g", 0.3684, 0.8684, 0]], "relaxed_in": "r²SCAN", "starting_structure": "a calculated one from the Alexandria database"}, "values": {"unscreened_plasma_energy_of_free_electrons_eV": 3.29, "least_unscreened_plasma_energy_over_polarisations_eV": 2.54, "polarisation_of_plasmon_and_onset": "along c", "lowest_plasmon_eV": 13.38, "interband_onset_eV": null, "reflectance_percent": {"450 nm": 54, "550 nm": 53, "633 nm": 57, "650 nm": 58}, "permittivity_at_633_nm": {"ε1": -3.4, "ε2": 20}, "dip_in_reflectance": {"wavelength_nm": 520, "reflectance_percent": 51}, "interband_ε2": {"0.5 eV": 43, "0.75 eV": 48, "1 eV": 44, "1.25 eV": 32, "1.5 eV": 27, "2 eV": 19, "3 eV": 13, "5 eV": 4.5}, "plasmonic_quality_−ε1/ε2_at_633_nm": 0.17, "colour_CIELAB": {"L*": 78, "a*": 4, "b*": -1, "C*": 4}, "sunlight_absorbed_by_an_opaque_piece_percent": 41, "daylight_through_a_10_nm_film_percent": 26, "width_of_hyperbolic_range_eV": 0.0, "absorption_of_a_small_sphere_in_water_um2_per_um3": {"400 to 700 nm": 16, "700 to 1350 nm": 4.7}, "mean_interband_ε2_from_800_to_2500_nm": 39}, "ground_state": {"method": "r²SCAN", "program": "dft", "energy_above_hull_meV_per_atom": 17, "magnetic_order": "none"}, "notes_on_the_results": {"notes": ["The free electrons' plasma energy is 3.29 eV (2.5 across c and 4.4 along c). The plasmon is given for light polarised along c, where the crystal conducts best. That polarisation's ε₁ first rises through zero at 0.70 eV, but with an ε₂ of 45 that is too damped to count as a plasmon. The lowest zero that is sharp, or has little loss, is the plasmon at 13.38 eV.", "Up to 8 eV, the mean ε₂ of the transitions between bands has local peaks of 48 at 0.8 eV and 11 at 6.4 eV. For light polarised along c, the ε₂ of the transitions between bands is already over 1 at 0.3 eV, the lowest energy that is looked at, so no onset is given. A clear window, in which it stays under 1 just above the plasmon, is looked for only where the plasmon lies under 5 eV.", "At 633 nm, depending on the polarisation, it reflects 59% across c and 53% along c, a contrast of 6 points.", "Between 0.5 and 5 eV, a small sphere of it in water absorbs with its most prominent peak at 3.63 eV, where its cross-section for each volume is 63 μm² per μm³ and ε is −2.3 + 5.0i for the polarisation that absorbs most. The sphere's plasmon needs ε₁ near −3.5 and a small ε₂.", "From 4.10 eV to 5.00 eV, ε₁ is negative for one polarisation and positive for another, and that is the widest of several such stretches. But to count as hyperbolic it has to be larger in size than ε₂ in both, and no such range is 0.05 eV wide. Within that stretch it comes nearest at 4.56 eV, where ε is 1.5 + 4.3i across c and −1.9 + 5.7i along c."]}, "run_times": {"this_property": ["r²SCAN single point with independent-particle optics (10 atoms, 300 k-points, 150-point k-mesh for the optics, 154 bands, k·p interpolation between the k-points): 96 s on 4 vCPUs (AMD EPYC)."]}}